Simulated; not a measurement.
{"material": "NiGa on AlN(0001)", "family": "contacts to nitride semiconductors", "design": {"semiconductor": "AlN", "face": "(0001)", "contact": "NiGa"}, "name": "NiGa on AlN(0001)", "semiconductor": "AlN", "semiconductor_face": "(0001)", "contact": "NiGa", "contact_structure": "CsCl type", "contact_space_group": "Pm-3m", "spin": "none, so any magnetic order is left out", "terminating_element": null, "segregated_element": null, "method": "Periodic cells of alternating semiconductor and contact, each with two interfaces and its own orientation of the contact, which takes the strain. The learned potential PET-MAD chose each cell's endings and arrangement. Our DFT code then relaxed all but the semiconductor's middle in r²SCAN (PAW, 480 eV). A barrier joins r²SCAN's Fermi level to the bulk's HSE06 band edges through the electrostatic potential in that middle, with spin–orbit coupling in the valence edge. It is the named face's, and the interface energy is the mean of that face's and the opposite one's. The interface energy is against the bulk semiconductor and the strained contact, whose strain energy is the learned potential's, at the chemical potentials given, which are in the middle of any range that is left free, and against the pure element for any added atoms. That with no reservoir has each cell at the potentials that favour it least, of those that the two crystals allow. A relaxation has settled once its forces are under 0.12 eV/Å and the next step promises under 0.03 eV, or once they are under 0.35 eV/Å and two steps have gained under 0.03 eV.", "check_against_measurements": {"summary": "This method failed its comparison with measurements on such contacts. Against published electron barriers of 13 contacts on GaN and AlN, it was 1.16 eV off (root mean square), though studies of n-type and p-type layers differ by more than that among themselves. Within one study, the difference between two contacts was 1.00 eV off, which is worse than the 0.42 eV of predicting none. AlGaN₂, BN, most compounds and interface energies are unchecked. That comparison came before the search was made to favour stoichiometric faces, and a rerun of most of its cases was still worse than predicting none. The calculated gaps of GaN and AlN are 3.15 and 5.61 eV, against a measured 3.43 (Liu et al., MRS Proceedings) and 6.02 (Physical Review B 82, 075208, 2010). So these values are this method's, and aren't known to be a real contact's.", "properties": {}}, "notes": ["on this polar face the barrier is rough, as the potential's slope in the semiconductor's middle is followed in a straight line to the face", "every interface is clean and at 0 K; the search lets the outer 3 to 4 Å of each crystal mix, which for a reactive metal can take up most or all of the contact, as that may be only 11 Å thick", "the search is short and can miss the lowest arrangement, and the barriers have no image lowering or band bending", "the k-mesh is shifted to leave out the zone's centre, so states at a band's very edge aren't sampled; a negative barrier means that the Fermi level lies in the band, and its size is rough", "VASP supplied the band edges' small steps from the k-mesh to the true extrema, and the spin–orbit shift", "in choosing the cells, any more or less N than a stoichiometric face has was priced at whichever end of the semiconductor's range of chemical potentials favours it least", "the search could add or remove outer atoms, so the element that meets the contact needn't be the one that usually ends this face"], "electron_barrier_eV": 2.74, "hole_barrier_eV": 2.86, "hse06_band_gap_eV": 5.61, "interface_energy_J_per_m2": 1.7, "interface_energy_with_no_reservoir_J_per_m2": 1.96, "values_are": "means over the cells", "cells_without_a_result": 0, "barrier_standard_error_eV": 0.19, "barrier_standard_error_is": "from the 0.27 eV by which such a contact's cells usually scatter", "chemical_potentials_against_the_elements_eV": {"Al": -1.63, "N": -1.63, "Ni": -0.36, "Ga": -0.36}, "cells": [{"contact_face": "(110)", "contact_strains_percent": [1.8, -6.5], "area_angstrom2": 66.8, "formula": "Al72Ga42N72Ni38", "electron_barrier_eV": 2.7, "hole_barrier_eV": 2.91, "interface_energy_J_per_m2": 1.73, "rough_electron_barrier_at_the_opposite_face_eV": 2.37, "k_mesh": [6, 2, 1], "largest_force_eV_per_angstrom": 0.027, "relaxation_settled": true, "thickest_mixed_layer_angstrom": 0.0, "contact_atoms": 80, "contact_atoms_over_3.6_angstrom_from_the_semiconductors": 60, "structure_from_the_learned_potential": {"lattice_angstrom": [[-4.659, 2.69, 0.0], [-6.212, -10.759, 0.0], [-3.351, -2.273, 37.586]], "species": ["Ga", "Ga", "Ga", "Ga", "Ga", "Ga", "Ni", "Ni", "Ni", "Ni", "Ni", "Ni", "Ni", "Ni", "Ga", "Ga", "Ga", "Ga", "Ga", "Ga", "N", "N", "N", "N", "N", "N", "N", "N", "Al", "Al", "Al", "Al", "Al", "Al", "Al", "Al", "N", "N", "N", "N", "N", "N", "N", "N", "Al", "Al", "Al", "Al", "Al", "Al", "Al", "Al", "N", "N", "N", "N", "N", "N", "N", "N", "Al", "Al", "Al", "Al", "Al", "Al", "Al", "Al", "N", "N", "N", "N", "N", "N", "N", "N", "Al", "Al", "Al", "Al", "Al", "Al", "Al", "Al", "N", "N", "N", "N", "N", "N", "N", "N", "Al", "Al", "Al", "Al", "Al", "Al", "Al", "Al", "N", "N", "N", "N", "N", "N", "N", "N", "Al", "Al", "Al", "Al", "Al", "Al", "Al", "Al", "N", "N", "N", "N", "N", "N", "N", "N", "Al", "Al", "Al", "Al", "Al", "Al", "Al", "Al", "N", "N", "N", "N", "N", "N", "N", "N", "Al", "Al", "Al", "Al", "Al", "Al", "Al", "Al", "N", "N", "N", "N", "N", "N", "N", "N", "Al", "Al", "Al", "Al", "Al", "Al", "Al", "Al", "Ni", "Ni", "Ga", "Ga", "Ga", "Ga", "Ga", "Ga", "Ni", "Ni", "Ni", "Ni", "Ni", "Ni", "Ni", "Ni", "Ni", "Ni", "Ga", "Ga", "Ga", "Ga", "Ga", "Ga", "Ni", "Ga", "Ni", "Ga", "Ni", "Ga", "Ni", "Ga", "Ni", "Ga", "Ni", "Ga", "Ni", "Ga", "Ni", "Ga", "Ni", "Ga", "Ni", "Ga", "Ni", "Ga", "Ni", "Ga", "Ni", "Ga", "Ni", "Ga", "Ni", "Ga", "Ni", "Ga", "Ni", "Ga", "Ni", "Ga"], "cartesian_positions_angstrom": [[-4.223, -2.636, -14.393], [-4.489, 2.281, -14.383], [-6.386, -6.217, -14.326], [-8.681, -4.811, -14.328], [-6.613, -1.266, -14.29], [-2.211, 0.974, -14.278], [-6.509, -3.718, -14.077], [-6.249, -8.648, -14.076], [-4.212, -5.087, -14.032], [-8.574, -7.263, -14.033], [-4.439, -0.201, -13.993], [-2.05, -1.444, -13.99], [-5.049, -2.314, -12.219], [-0.531, 0.145, -12.216], [-7.633, -8.292, -12.161], [-7.509, -2.704, -12.161], [-5.634, -4.769, -12.15], [-9.564, -6.199, -12.148], [-5.829, 0.178, -12.087], [-3.082, -0.442, -12.085], [-9.321, -5.447, -10.346], [-6.159, -5.348, -10.345], [-4.673, -2.666, -10.267], [-0.03, -0.004, -10.268], [-7.757, -8.073, -10.248], [-7.761, -2.699, -10.248], [-3.118, -0.019, -10.196], [-1.546, -2.674, -10.195], [-4.654, -6.321, -9.724], [-7.727, -6.263, -9.724], [-3.144, 1.799, -9.684], [-3.133, -3.561, -9.684], [-6.222, -9.008, -9.632], [-6.183, -3.561, -9.632], [-1.541, -0.879, -9.606], [-4.671, -0.921, -9.606], [-7.751, -6.268, -7.834], [-4.661, -6.296, -7.834], [-9.321, -8.96, -7.792], [-3.115, -3.59, -7.791], [-6.207, -8.964, -7.768], [-6.212, -3.595, -7.769], [-1.556, -0.894, -7.737], [-4.665, -0.898, -7.737], [-7.767, -8.062, -7.182], [-3.115, -5.385, -7.182], [-9.306, -5.383, -7.179], [-6.204, -5.391, -7.179], [-3.11, 0.01, -7.151], [-1.565, -2.694, -7.151], [-10.869, -8.07, -7.15], [-4.659, -2.694, -7.15], [-7.764, -8.064, -5.292], [-9.311, -5.381, -5.291], [-6.208, -5.387, -5.291], [-3.112, -5.386, -5.292], [-4.662, -2.696, -5.27], [-1.56, -2.694, -5.268], [-3.108, 0.006, -5.268], [0.003, 0.003, -5.27], [-3.104, 1.797, -4.67], [-6.211, -8.963, -4.677], [-7.762, -6.277, -4.674], [-4.658, -6.28, -4.674], [-6.216, -3.591, -4.677], [-3.11, -3.592, -4.67], [-4.661, -0.898, -4.671], [-1.554, -0.896, -4.671], [-3.106, 1.793, -2.781], [-6.212, -8.966, -2.781], [-7.765, -6.276, -2.781], [-4.659, -6.276, -2.781], [-6.212, -3.586, -2.781], [-3.106, -3.586, -2.781], [-4.659, -0.897, -2.781], [-1.553, -0.897, -2.781], [-7.765, -8.069, -2.193], [-9.318, -5.38, -2.193], [-6.212, -5.38, -2.193], [-3.106, -5.38, -2.193], [-4.659, -2.69, -2.193], [-1.553, -2.69, -2.193], [-3.106, 0.0, -2.193], [0.0, 0.0, -2.193], [-7.765, -8.069, -0.294], [-9.318, -5.38, -0.294], [-6.212, -5.38, -0.294], [-3.106, -5.38, -0.294], [-4.659, -2.69, -0.294], [-1.553, -2.69, -0.294], [-3.106, 0.0, -0.294], [0.0, 0.0, -0.294], [-3.106, 1.793, 0.294], [-6.212, -8.966, 0.294], [-7.765, -6.276, 0.294], [-4.659, -6.276, 0.294], [-6.212, -3.586, 0.294], [-3.106, -3.586, 0.294], [-4.659, -0.897, 0.294], [-1.553, -0.897, 0.294], [-3.106, 1.793, 2.193], [-6.212, -8.966, 2.193], [-7.765, -6.276, 2.193], [-4.659, -6.276, 2.193], [-6.212, -3.586, 2.193], [-3.106, -3.586, 2.193], [-4.659, -0.897, 2.193], [-1.553, -0.897, 2.193], [-7.765, -8.069, 2.781], [-9.318, -5.38, 2.781], [-6.212, -5.38, 2.781], [-3.106, -5.38, 2.781], [-4.659, -2.69, 2.781], [-1.553, -2.69, 2.781], [-3.106, 0.0, 2.781], [0.0, 0.0, 2.781], [-7.765, -8.069, 4.685], [-9.318, -5.379, 4.686], [-6.212, -5.377, 4.693], [-3.104, -5.377, 4.686], [-4.658, -2.69, 4.692], [-1.553, -2.69, 4.692], [-3.107, -0.003, 4.686], [-0.001, -0.001, 4.693], [-3.104, 1.789, 5.256], [-6.212, -8.962, 5.26], [-7.767, -6.276, 5.26], [-4.654, -6.275, 5.257], [-6.213, -3.581, 5.266], [-3.106, -3.587, 5.266], [-4.658, -0.896, 5.265], [-1.558, -0.898, 5.265], [-4.649, -6.274, 7.167], [-3.101, 1.787, 7.166], [-7.77, -6.276, 7.177], [-6.212, -8.959, 7.177], [-1.559, -0.896, 7.185], [-6.214, -3.579, 7.186], [-4.656, -0.895, 7.183], [-3.106, -3.587, 7.184], [-6.204, -5.384, 7.711], [-10.861, -8.072, 7.709], [-4.655, -2.687, 7.745], [-6.21, -0.003, 7.743], [-4.66, -8.059, 7.741], [-7.772, -8.071, 7.74], [-3.112, -5.375, 7.76], [-3.112, 0.006, 7.758], [-4.639, 2.679, 9.624], [-6.192, -5.391, 9.627], [-4.659, -2.706, 9.68], [-6.197, 0.009, 9.676], [-4.667, -8.067, 9.675], [-7.77, -8.062, 9.673], [-3.111, -5.374, 9.702], [-3.113, 0.003, 9.699], [-6.218, -3.617, 10.209], [-1.529, -0.876, 10.204], [-6.224, -8.992, 10.21], [-7.748, -6.253, 10.211], [-4.668, -0.922, 10.299], [-3.088, -3.564, 10.301], [-4.672, -6.283, 10.336], [-9.319, -8.95, 10.333], [-6.207, -10.46, 12.391], [-6.463, -5.524, 12.385], [-6.328, -7.998, 12.795], [-8.654, -6.648, 12.797], [-6.586, -3.077, 12.855], [-4.262, -4.416, 12.813], [-4.513, 0.527, 12.8], [-2.178, -0.819, 12.843], [-4.381, -1.898, 12.688], [-2.094, -3.317, 12.687], [-4.156, -6.85, 12.798], [-8.562, -9.104, 12.792], [-5.395, -3.722, 15.023], [-1.025, -1.533, 14.999], [-5.123, -8.625, 14.968], [-7.513, -7.386, 14.969], [-3.327, -0.135, 14.966], [-3.098, -5.119, 14.987], [-9.721, -8.429, 14.791], [-5.322, -6.189, 14.799], [-7.586, -4.883, 14.784], [-7.326, -9.812, 14.778], [-3.217, -2.623, 14.814], [-5.547, -1.279, 14.815], [-4.381, -1.952, 16.924], [-6.584, -3.075, 17.106], [-8.524, -9.128, 16.919], [-4.509, 0.51, 17.075], [-6.458, -5.541, 16.89], [-8.653, -6.661, 17.065], [-2.055, -3.301, 16.922], [-4.25, -4.424, 17.107], [-6.196, -10.468, 16.882], [-2.183, -0.832, 17.075], [-4.122, -6.885, 16.927], [-6.323, -8.005, 17.065], [-3.351, -0.167, 19.195], [-5.549, -1.292, 19.045], [-7.492, -7.336, 19.199], [-9.697, -8.456, 19.022], [-5.42, -3.754, 19.261], [-7.621, -4.87, 19.039], [-1.027, -1.519, 19.21], [-3.226, -2.633, 19.052], [-5.162, -8.681, 19.196], [-7.362, -9.805, 19.024], [-3.09, -5.098, 19.251], [-5.29, -6.216, 19.031], [-8.531, -9.12, 21.108], [-4.515, 0.508, 21.316], [-6.468, -5.573, 21.102], [-8.677, -6.678, 21.311], [-4.397, -1.958, 21.164], [-6.587, -3.085, 21.366], [-6.216, -10.49, 21.108], [-2.194, -0.825, 21.314], [-4.141, -6.893, 21.151], [-6.336, -8.023, 21.313], [-2.042, -3.29, 21.119], [-4.258, -4.435, 21.366]]}, "structure_relaxed_in_r2scan": {"lattice_angstrom": [[-4.659, 2.69, 0.0], [-6.212, -10.759, 0.0], [-3.322, -2.268, 37.549]], "species": ["Ga", "Ga", "Ga", "Ga", "Ga", "Ga", "Ni", "Ni", "Ni", "Ni", "Ni", "Ni", "Ni", "Ni", "Ga", "Ga", "Ga", "Ga", "Ga", "Ga", "N", "N", "N", "N", "N", "N", "N", "N", "Al", "Al", "Al", "Al", "Al", "Al", "Al", "Al", "N", "N", "N", "N", "N", "N", "N", "N", "Al", "Al", "Al", "Al", "Al", "Al", "Al", "Al", "N", "N", "N", "N", "N", "N", "N", "N", "Al", "Al", "Al", "Al", "Al", "Al", "Al", "Al", "N", "N", "N", "N", "N", "N", "N", "N", "Al", "Al", "Al", "Al", "Al", "Al", "Al", "Al", "N", "N", "N", "N", "N", "N", "N", "N", "Al", "Al", "Al", "Al", "Al", "Al", "Al", "Al", "N", "N", "N", "N", "N", "N", "N", "N", "Al", "Al", "Al", "Al", "Al", "Al", "Al", "Al", "N", "N", "N", "N", "N", "N", "N", "N", "Al", "Al", "Al", "Al", "Al", "Al", "Al", "Al", "N", "N", "N", "N", "N", "N", "N", "N", "Al", "Al", "Al", "Al", "Al", "Al", "Al", "Al", "N", "N", "N", "N", "N", "N", "N", "N", "Al", "Al", "Al", "Al", "Al", "Al", "Al", "Al", "Ni", "Ni", "Ga", "Ga", "Ga", "Ga", "Ga", "Ga", "Ni", "Ni", "Ni", "Ni", "Ni", "Ni", "Ni", "Ni", "Ni", "Ni", "Ga", "Ga", "Ga", "Ga", "Ga", "Ga", "Ni", "Ga", "Ni", "Ga", "Ni", "Ga", "Ni", "Ga", "Ni", "Ga", "Ni", "Ga", "Ni", "Ga", "Ni", "Ga", "Ni", "Ga", "Ni", "Ga", "Ni", "Ga", "Ni", "Ga", "Ni", "Ga", "Ni", "Ga", "Ni", "Ga", "Ni", "Ga", "Ni", "Ga", "Ni", "Ga"], "cartesian_positions_angstrom": [[-4.26, -2.614, -14.395], [-4.525, 2.297, -14.39], [-6.406, -6.209, -14.31], [-8.702, -4.794, -14.309], [-6.639, -1.249, -14.294], [-2.244, 0.988, -14.288], [-6.528, -3.703, -14.066], [-6.275, -8.648, -14.063], [-4.23, -5.067, -13.999], [-8.59, -7.245, -14.005], [-4.457, -0.173, -13.959], [-2.083, -1.441, -13.966], [-5.031, -2.32, -12.178], [-0.508, 0.143, -12.177], [-7.65, -8.294, -12.148], [-7.51, -2.676, -12.148], [-5.656, -4.769, -12.15], [-9.566, -6.169, -12.149], [-5.851, 0.174, -12.072], [-3.076, -0.406, -12.071], [-9.323, -5.439, -10.323], [-6.163, -5.346, -10.323], [-4.667, -2.663, -10.218], [-0.028, -0.006, -10.217], [-7.758, -8.075, -10.219], [-7.756, -2.694, -10.219], [-3.118, -0.014, -10.166], [-1.547, -2.673, -10.166], [-4.654, -6.315, -9.731], [-7.729, -6.261, -9.731], [-3.141, 1.8, -9.677], [-3.13, -3.56, -9.677], [-6.219, -9.006, -9.64], [-6.181, -3.561, -9.639], [-1.543, -0.879, -9.607], [-4.669, -0.914, -9.608], [-7.749, -6.268, -7.814], [-4.659, -6.294, -7.814], [-9.317, -8.96, -7.763], [-3.111, -3.59, -7.764], [-6.204, -8.963, -7.751], [-6.21, -3.595, -7.751], [-1.556, -0.894, -7.716], [-4.663, -0.896, -7.716], [-7.762, -8.062, -7.187], [-3.112, -5.386, -7.187], [-9.304, -5.383, -7.186], [-6.202, -5.39, -7.186], [-3.109, 0.009, -7.153], [-1.563, -2.692, -7.153], [-10.867, -8.069, -7.158], [-4.657, -2.693, -7.158], [-7.762, -8.063, -5.282], [-9.309, -5.38, -5.283], [-6.207, -5.387, -5.283], [-3.11, -5.385, -5.282], [-4.66, -2.694, -5.262], [-1.559, -2.692, -5.257], [-3.107, 0.006, -5.258], [0.003, 0.003, -5.262], [-3.103, 1.798, -4.677], [-6.209, -8.962, -4.685], [-7.761, -6.277, -4.681], [-4.656, -6.28, -4.681], [-6.214, -3.591, -4.685], [-3.108, -3.592, -4.677], [-4.66, -0.897, -4.678], [-1.554, -0.895, -4.678], [-3.106, 1.793, -2.781], [-6.212, -8.966, -2.781], [-7.765, -6.276, -2.781], [-4.659, -6.276, -2.781], [-6.212, -3.586, -2.781], [-3.106, -3.586, -2.781], [-4.659, -0.897, -2.781], [-1.553, -0.897, -2.781], [-7.765, -8.069, -2.193], [-9.318, -5.38, -2.193], [-6.212, -5.38, -2.193], [-3.106, -5.38, -2.193], [-4.659, -2.69, -2.193], [-1.553, -2.69, -2.193], [-3.106, 0.0, -2.193], [0.0, 0.0, -2.193], [-7.765, -8.069, -0.294], [-9.318, -5.38, -0.294], [-6.212, -5.38, -0.294], [-3.106, -5.38, -0.294], [-4.659, -2.69, -0.294], [-1.553, -2.69, -0.294], [-3.106, 0.0, -0.294], [0.0, 0.0, -0.294], [-3.106, 1.793, 0.294], [-6.212, -8.966, 0.294], [-7.765, -6.276, 0.294], [-4.659, -6.276, 0.294], [-6.212, -3.586, 0.294], [-3.106, -3.586, 0.294], [-4.659, -0.897, 0.294], [-1.553, -0.897, 0.294], [-3.106, 1.793, 2.193], [-6.212, -8.966, 2.193], [-7.765, -6.276, 2.193], [-4.659, -6.276, 2.193], [-6.212, -3.586, 2.193], [-3.106, -3.586, 2.193], [-4.659, -0.897, 2.193], [-1.553, -0.897, 2.193], [-7.765, -8.069, 2.781], [-9.318, -5.38, 2.781], [-6.212, -5.38, 2.781], [-3.106, -5.38, 2.781], [-4.659, -2.69, 2.781], [-1.553, -2.69, 2.781], [-3.106, 0.0, 2.781], [0.0, 0.0, 2.781], [-7.763, -8.07, 4.677], [-9.316, -5.38, 4.678], [-6.21, -5.379, 4.683], [-3.103, -5.379, 4.678], [-4.657, -2.691, 4.683], [-1.551, -2.691, 4.683], [-3.105, -0.003, 4.678], [0.0, -0.002, 4.683], [-3.102, 1.789, 5.267], [-6.21, -8.965, 5.269], [-7.765, -6.278, 5.269], [-4.653, -6.277, 5.268], [-6.212, -3.583, 5.275], [-3.104, -3.588, 5.276], [-4.656, -0.898, 5.275], [-1.555, -0.898, 5.274], [-4.649, -6.278, 7.164], [-3.099, 1.787, 7.162], [-7.765, -6.279, 7.169], [-6.209, -8.964, 7.168], [-1.556, -0.898, 7.177], [-6.213, -3.583, 7.178], [-4.654, -0.898, 7.177], [-3.102, -3.589, 7.177], [-6.202, -5.386, 7.738], [-10.86, -8.074, 7.736], [-4.653, -2.691, 7.768], [-6.207, -0.004, 7.767], [-4.657, -8.066, 7.764], [-7.766, -8.072, 7.763], [-3.11, -5.378, 7.783], [-3.109, 0.003, 7.78], [-4.638, 2.676, 9.628], [-6.188, -5.389, 9.63], [-4.657, -2.708, 9.672], [-6.194, 0.008, 9.671], [-4.659, -8.076, 9.668], [-7.76, -8.066, 9.666], [-3.111, -5.376, 9.695], [-3.109, 0.003, 9.692], [-6.215, -3.612, 10.235], [-1.53, -0.88, 10.232], [-6.215, -8.992, 10.248], [-7.742, -6.261, 10.248], [-4.663, -0.921, 10.322], [-3.086, -3.567, 10.326], [-4.663, -6.293, 10.352], [-9.306, -8.954, 10.35], [-6.213, -10.455, 12.389], [-6.478, -5.54, 12.391], [-6.336, -8.003, 12.807], [-8.664, -6.652, 12.811], [-6.586, -3.086, 12.854], [-4.28, -4.413, 12.82], [-4.53, 0.529, 12.807], [-2.181, -0.825, 12.846], [-4.391, -1.892, 12.657], [-2.115, -3.322, 12.67], [-4.163, -6.847, 12.785], [-8.578, -9.11, 12.787], [-5.396, -3.713, 15.02], [-1.037, -1.546, 14.999], [-5.124, -8.608, 14.967], [-7.529, -7.401, 14.971], [-3.335, -0.124, 14.967], [-3.114, -5.124, 14.98], [-9.74, -8.425, 14.792], [-5.343, -6.182, 14.787], [-7.584, -4.884, 14.775], [-7.33, -9.819, 14.774], [-3.227, -2.622, 14.801], [-5.56, -1.281, 14.794], [-4.385, -1.939, 16.881], [-6.588, -3.075, 17.088], [-8.533, -9.125, 16.895], [-4.52, 0.516, 17.073], [-6.471, -5.547, 16.9], [-8.665, -6.655, 17.058], [-2.066, -3.306, 16.903], [-4.263, -4.414, 17.093], [-6.204, -10.461, 16.891], [-2.191, -0.831, 17.066], [-4.125, -6.87, 16.875], [-6.328, -8.003, 17.059], [-3.355, -0.157, 19.2], [-5.55, -1.291, 19.01], [-7.49, -7.322, 19.19], [-9.702, -8.449, 19.014], [-5.433, -3.76, 19.268], [-7.636, -4.861, 19.015], [-1.03, -1.513, 19.22], [-3.238, -2.622, 19.02], [-5.174, -8.686, 19.21], [-7.37, -9.8, 19.014], [-3.089, -5.082, 19.229], [-5.289, -6.213, 19.004], [-8.537, -9.112, 21.088], [-4.52, 0.519, 21.311], [-6.461, -5.556, 21.069], [-8.671, -6.666, 21.301], [-4.41, -1.943, 21.125], [-6.598, -3.078, 21.352], [-6.221, -10.478, 21.105], [-2.198, -0.824, 21.306], [-4.157, -6.885, 21.109], [-6.345, -8.008, 21.306], [-2.045, -3.287, 21.066], [-4.254, -4.42, 21.351]]}}, {"contact_face": "(100)", "contact_strains_percent": [-5.6, -6.5], "area_angstrom2": 58.5, "formula": "Al63Ga39N63Ni32", "electron_barrier_eV": 2.79, "hole_barrier_eV": 2.82, "interface_energy_J_per_m2": 1.66, "rough_electron_barrier_at_the_opposite_face_eV": 2.15, "k_mesh": [6, 4, 1], "largest_force_eV_per_angstrom": 0.055, "relaxation_settled": true, "thickest_mixed_layer_angstrom": 0.0, "contact_atoms": 71, "contact_atoms_over_3.6_angstrom_from_the_semiconductors": 56, "structure_from_the_learned_potential": {"lattice_angstrom": [[0.0, 5.38, 0.0], [-10.871, -2.69, 0.0], [2.758, 1.558, 37.957]], "species": ["Ga", "Ga", "Ga", "Ga", "Ga", "Ga", "Ga", "Ga", "Ni", "Ni", "Ni", "Ni", "Ni", "Ni", "Ni", "Ni", "Ga", "Ga", "Ga", "Ga", "Ga", "Ga", "Ga", "N", "N", "N", "N", "N", "N", "N", "Al", "Al", "Al", "Al", "Al", "Al", "Al", "N", "N", "N", "N", "N", "N", "N", "Al", "Al", "Al", "Al", "Al", "Al", "Al", "N", "N", "N", "N", "N", "N", "N", "Al", "Al", "Al", "Al", "Al", "Al", "Al", "N", "N", "N", "N", "N", "N", "N", "Al", "Al", "Al", "Al", "Al", "Al", "Al", "N", "N", "N", "N", "N", "N", "N", "Al", "Al", "Al", "Al", "Al", "Al", "Al", "N", "N", "N", "N", "N", "N", "N", "Al", "Al", "Al", "Al", "Al", "Al", "Al", "N", "N", "N", "N", "N", "N", "N", "Al", "Al", "Al", "Al", "Al", "Al", "Al", "N", "N", "N", "N", "N", "N", "N", "Al", "Al", "Al", "Al", "Al", "Al", "Al", "N", "N", "N", "N", "N", "N", "N", "Al", "Al", "Al", "Al", "Al", "Al", "Al", "Ga", "Ga", "Ga", "Ga", "Ga", "Ga", "Ga", "Ga", "Ni", "Ni", "Ni", "Ni", "Ni", "Ni", "Ni", "Ni", "Ga", "Ga", "Ga", "Ga", "Ga", "Ga", "Ga", "Ga", "Ni", "Ni", "Ni", "Ni", "Ni", "Ni", "Ni", "Ni", "Ga", "Ga", "Ga", "Ga", "Ga", "Ga", "Ga", "Ga", "Ni", "Ni", "Ni", "Ni", "Ni", "Ni", "Ni", "Ni"], "cartesian_positions_angstrom": [[-1.748, 2.703, -15.481], [-4.485, 2.702, -15.48], [-7.224, 2.704, -15.464], [-9.88, 0.015, -15.462], [-9.901, 2.703, -15.429], [-7.204, 0.013, -15.428], [-1.748, 0.011, -15.382], [-4.487, 0.011, -15.379], [-0.381, 1.412, -13.871], [-5.854, 1.413, -13.872], [-5.859, -1.385, -13.862], [-0.378, 3.998, -13.861], [-3.116, 1.418, -13.855], [-3.118, 3.983, -13.853], [-8.548, 1.363, -13.794], [-8.56, -1.331, -13.792], [-4.545, 2.697, -12.288], [-1.685, 2.699, -12.287], [-7.403, 2.714, -12.24], [-9.694, 0.027, -12.238], [-10.415, 2.717, -12.223], [-6.662, 0.027, -12.216], [-3.093, 0.013, -12.103], [-4.647, 2.687, -10.297], [-1.568, 2.687, -10.296], [-10.817, 2.689, -10.28], [-9.363, -0.002, -10.274], [-7.722, 2.687, -10.273], [-6.266, -0.001, -10.279], [-3.104, 0.001, -10.218], [-4.694, -0.905, -9.676], [-1.517, 4.475, -9.675], [-9.283, 1.783, -9.658], [-7.802, -0.907, -9.658], [-0.02, 1.786, -9.658], [-6.194, 1.787, -9.657], [-3.107, 1.812, -9.646], [-4.668, -0.897, -7.798], [-1.542, 4.482, -7.798], [-9.306, 1.789, -7.783], [-7.776, -0.9, -7.783], [-0.009, 1.79, -7.784], [-6.203, 1.79, -7.783], [-3.106, 1.799, -7.779], [-3.106, -0.002, -7.179], [-6.218, -0.003, -7.167], [-10.864, 2.687, -7.166], [-9.324, -0.003, -7.162], [-7.759, 2.687, -7.162], [-1.553, 2.692, -7.159], [-4.659, 2.692, -7.16], [-9.319, -0.002, -5.28], [-6.213, -0.002, -5.284], [-7.763, 2.689, -5.28], [-3.106, -0.003, -5.292], [-4.659, 2.69, -5.279], [0.001, -0.002, -5.282], [-1.553, 2.69, -5.278], [-0.001, 1.792, -4.671], [-7.765, -0.898, -4.671], [-9.317, 1.792, -4.671], [-4.659, -0.896, -4.672], [-6.212, 1.792, -4.671], [-1.554, 4.484, -4.672], [-3.106, 1.791, -4.674], [0.0, 1.793, -2.781], [-7.765, -0.897, -2.781], [-9.318, 1.793, -2.781], [-4.659, -0.897, -2.781], [-6.212, 1.793, -2.781], [-1.553, 4.483, -2.781], [-3.106, 1.793, -2.781], [-9.318, 0.0, -2.193], [-6.212, 0.0, -2.193], [-7.765, 2.69, -2.193], [-3.106, 0.0, -2.193], [-4.659, 2.69, -2.193], [0.0, 0.0, -2.193], [-1.553, 2.69, -2.193], [-9.318, 0.0, -0.294], [-6.212, 0.0, -0.294], [-7.765, 2.69, -0.294], [-3.106, 0.0, -0.294], [-4.659, 2.69, -0.294], [0.0, 0.0, -0.294], [-1.553, 2.69, -0.294], [0.0, 1.793, 0.294], [-7.765, -0.897, 0.294], [-9.318, 1.793, 0.294], [-4.659, -0.897, 0.294], [-6.212, 1.793, 0.294], [-1.553, 4.483, 0.294], [-3.106, 1.793, 0.294], [0.0, 1.793, 2.193], [-7.765, -0.897, 2.193], [-9.318, 1.793, 2.193], [-4.659, -0.897, 2.193], [-6.212, 1.793, 2.193], [-1.553, 4.483, 2.193], [-3.106, 1.793, 2.193], [-9.318, 0.0, 2.781], [-6.212, 0.0, 2.781], [-7.765, 2.69, 2.781], [-3.106, 0.0, 2.781], [-4.659, 2.69, 2.781], [0.0, 0.0, 2.781], [-1.553, 2.69, 2.781], [-9.316, 0.0, 4.689], [-6.211, 0.001, 4.689], [-7.765, 2.69, 4.689], [-3.106, 0.001, 4.689], [-4.658, 2.69, 4.689], [-0.0, 0.001, 4.689], [-1.553, 2.69, 4.689], [0.001, 1.795, 5.264], [-7.764, -0.896, 5.265], [-9.318, 1.794, 5.265], [-4.659, -0.896, 5.264], [-6.212, 1.795, 5.265], [-1.553, 4.483, 5.264], [-3.106, 1.794, 5.265], [-9.32, 1.795, 7.179], [-10.868, -0.894, 7.178], [-1.554, 4.483, 7.178], [-4.656, -0.896, 7.178], [-6.213, 1.796, 7.179], [-7.761, -0.895, 7.179], [-3.105, 1.796, 7.18], [-0.003, 0.003, 7.742], [-3.105, 0.003, 7.741], [-6.207, 0.003, 7.743], [-7.768, 2.692, 7.745], [-9.314, 0.001, 7.745], [-4.66, 2.69, 7.746], [-1.55, 2.69, 7.746], [-0.012, 5.378, 9.658], [-3.105, -0.002, 9.659], [-6.198, -0.002, 9.659], [-7.779, 2.686, 9.663], [-9.304, -0.004, 9.663], [-1.548, 2.684, 9.666], [-4.665, 2.684, 9.668], [-1.558, 4.479, 10.241], [-4.652, -0.901, 10.243], [-9.333, 1.787, 10.244], [-7.75, -0.904, 10.246], [-6.223, 1.781, 10.26], [-10.861, -0.91, 10.262], [-3.106, 1.778, 10.26], [-1.742, 1.548, 12.836], [-4.402, 1.549, 12.84], [-9.923, -1.138, 12.835], [-7.097, 1.554, 12.838], [-7.193, -1.128, 12.844], [-9.836, 1.562, 12.845], [-4.45, 4.262, 12.853], [-1.711, 4.263, 12.853], [-5.785, 2.925, 14.502], [-8.52, 0.226, 14.499], [-0.372, 2.926, 14.498], [-8.507, 2.914, 14.499], [-3.078, 2.931, 14.51], [-5.796, 0.216, 14.514], [-0.362, 0.215, 14.514], [-3.079, 0.211, 14.533], [-7.154, 1.57, 16.074], [-9.876, -1.119, 16.07], [-4.436, 1.572, 16.081], [-1.716, 1.572, 16.077], [-7.158, -1.121, 16.081], [-9.872, 1.568, 16.077], [-4.439, 4.257, 16.099], [-1.714, 4.257, 16.096], [-5.799, 2.913, 17.692], [-8.521, 2.915, 17.682], [-0.355, 0.226, 17.688], [-3.069, 0.228, 17.684], [-5.801, 0.228, 17.686], [-8.524, 0.226, 17.682], [-0.357, 2.914, 17.695], [-3.069, 2.913, 17.693], [-4.432, 1.57, 19.291], [-7.166, 1.57, 19.294], [-9.875, 1.571, 19.316], [-1.713, 4.262, 19.316], [-4.427, 4.262, 19.293], [-7.16, -1.118, 19.29], [-9.871, -1.12, 19.307], [-1.715, 1.569, 19.307], [-5.796, 2.917, 20.887], [-8.506, 2.927, 20.921], [-0.36, 0.246, 20.937], [-3.084, 0.237, 20.922], [-5.796, 0.227, 20.888], [-8.506, 0.216, 20.922], [-0.36, 2.895, 20.934], [-3.084, 2.905, 20.92]]}, "structure_relaxed_in_r2scan": {"lattice_angstrom": [[0.0, 5.38, 0.0], [-10.871, -2.69, 0.0], [2.755, 1.56, 37.933]], "species": ["Ga", "Ga", "Ga", "Ga", "Ga", "Ga", "Ga", "Ga", "Ni", "Ni", "Ni", "Ni", "Ni", "Ni", "Ni", "Ni", "Ga", "Ga", "Ga", "Ga", "Ga", "Ga", "Ga", "N", "N", "N", "N", "N", "N", "N", "Al", "Al", "Al", "Al", "Al", "Al", "Al", "N", "N", "N", "N", "N", "N", "N", "Al", "Al", "Al", "Al", "Al", "Al", "Al", "N", "N", "N", "N", "N", "N", "N", "Al", "Al", "Al", "Al", "Al", "Al", "Al", "N", "N", "N", "N", "N", "N", "N", "Al", "Al", "Al", "Al", "Al", "Al", "Al", "N", "N", "N", "N", "N", "N", "N", "Al", "Al", "Al", "Al", "Al", "Al", "Al", "N", "N", "N", "N", "N", "N", "N", "Al", "Al", "Al", "Al", "Al", "Al", "Al", "N", "N", "N", "N", "N", "N", "N", "Al", "Al", "Al", "Al", "Al", "Al", "Al", "N", "N", "N", "N", "N", "N", "N", "Al", "Al", "Al", "Al", "Al", "Al", "Al", "N", "N", "N", "N", "N", "N", "N", "Al", "Al", "Al", "Al", "Al", "Al", "Al", "Ga", "Ga", "Ga", "Ga", "Ga", "Ga", "Ga", "Ga", "Ni", "Ni", "Ni", "Ni", "Ni", "Ni", "Ni", "Ni", "Ga", "Ga", "Ga", "Ga", "Ga", "Ga", "Ga", "Ga", "Ni", "Ni", "Ni", "Ni", "Ni", "Ni", "Ni", "Ni", "Ga", "Ga", "Ga", "Ga", "Ga", "Ga", "Ga", "Ga", "Ni", "Ni", "Ni", "Ni", "Ni", "Ni", "Ni", "Ni"], "cartesian_positions_angstrom": [[-1.749, 2.71, -15.472], [-4.48, 2.708, -15.473], [-7.226, 2.71, -15.431], [-9.874, 0.025, -15.429], [-9.893, 2.71, -15.398], [-7.207, 0.023, -15.398], [-1.749, 0.02, -15.369], [-4.482, 0.021, -15.368], [-0.391, 1.421, -13.838], [-5.832, 1.421, -13.84], [-5.833, -1.378, -13.834], [-0.402, 4.006, -13.834], [-3.112, 1.433, -13.831], [-3.118, 3.982, -13.83], [-8.552, 1.372, -13.745], [-8.548, -1.321, -13.743], [-4.531, 2.696, -12.262], [-1.693, 2.702, -12.262], [-7.377, 2.713, -12.219], [-9.715, 0.03, -12.219], [-10.374, 2.716, -12.223], [-6.71, 0.03, -12.219], [-3.1, 0.018, -12.087], [-4.645, 2.685, -10.26], [-1.568, 2.685, -10.26], [-10.814, 2.688, -10.256], [-9.366, -0.003, -10.237], [-7.719, 2.688, -10.236], [-6.268, -0.002, -10.254], [-3.105, -0.0, -10.179], [-4.698, -0.906, -9.684], [-1.513, 4.474, -9.683], [-9.282, 1.783, -9.663], [-7.802, -0.907, -9.662], [-0.02, 1.783, -9.662], [-6.193, 1.784, -9.662], [-3.106, 1.812, -9.646], [-4.67, -0.897, -7.778], [-1.542, 4.482, -7.777], [-9.306, 1.79, -7.761], [-7.777, -0.899, -7.761], [-0.011, 1.789, -7.76], [-6.202, 1.79, -7.761], [-3.107, 1.799, -7.754], [-3.106, -0.003, -7.188], [-6.219, -0.002, -7.174], [-10.864, 2.687, -7.174], [-9.325, -0.002, -7.171], [-7.758, 2.687, -7.171], [-1.553, 2.692, -7.167], [-4.66, 2.693, -7.167], [-9.32, -0.001, -5.272], [-6.213, -0.001, -5.274], [-7.763, 2.689, -5.272], [-3.106, -0.002, -5.283], [-4.659, 2.691, -5.271], [0.001, -0.001, -5.274], [-1.553, 2.691, -5.271], [-0.001, 1.792, -4.679], [-7.766, -0.898, -4.68], [-9.317, 1.792, -4.68], [-4.659, -0.896, -4.68], [-6.212, 1.792, -4.679], [-1.553, 4.484, -4.68], [-3.106, 1.792, -4.682], [0.0, 1.793, -2.781], [-7.765, -0.897, -2.781], [-9.318, 1.793, -2.781], [-4.659, -0.897, -2.781], [-6.212, 1.793, -2.781], [-1.553, 4.483, -2.781], [-3.106, 1.793, -2.781], [-9.318, 0.0, -2.193], [-6.212, 0.0, -2.193], [-7.765, 2.69, -2.193], [-3.106, 0.0, -2.193], [-4.659, 2.69, -2.193], [0.0, 0.0, -2.193], [-1.553, 2.69, -2.193], [-9.318, 0.0, -0.294], [-6.212, 0.0, -0.294], [-7.765, 2.69, -0.294], [-3.106, 0.0, -0.294], [-4.659, 2.69, -0.294], [0.0, 0.0, -0.294], [-1.553, 2.69, -0.294], [0.0, 1.793, 0.294], [-7.765, -0.897, 0.294], [-9.318, 1.793, 0.294], [-4.659, -0.897, 0.294], [-6.212, 1.793, 0.294], [-1.553, 4.483, 0.294], [-3.106, 1.793, 0.294], [0.0, 1.793, 2.193], [-7.765, -0.897, 2.193], [-9.318, 1.793, 2.193], [-4.659, -0.897, 2.193], [-6.212, 1.793, 2.193], [-1.553, 4.483, 2.193], [-3.106, 1.793, 2.193], [-9.318, 0.0, 2.781], [-6.212, 0.0, 2.781], [-7.765, 2.69, 2.781], [-3.106, 0.0, 2.781], [-4.659, 2.69, 2.781], [0.0, 0.0, 2.781], [-1.553, 2.69, 2.781], [-9.318, -0.003, 4.678], [-6.21, -0.002, 4.679], [-7.765, 2.687, 4.678], [-3.106, -0.002, 4.68], [-4.658, 2.687, 4.679], [-0.001, -0.002, 4.679], [-1.553, 2.687, 4.679], [0.0, 1.791, 5.273], [-7.764, -0.899, 5.271], [-9.318, 1.79, 5.271], [-4.658, -0.901, 5.272], [-6.212, 1.791, 5.273], [-1.553, 4.479, 5.272], [-3.106, 1.792, 5.275], [-9.321, 1.788, 7.168], [-10.869, -0.9, 7.172], [-1.554, 4.474, 7.169], [-4.656, -0.906, 7.169], [-6.213, 1.789, 7.172], [-7.761, -0.902, 7.168], [-3.106, 1.79, 7.175], [-0.004, -0.005, 7.76], [-3.105, -0.006, 7.761], [-6.207, -0.006, 7.76], [-7.77, 2.684, 7.763], [-9.312, -0.006, 7.763], [-4.66, 2.682, 7.773], [-1.55, 2.682, 7.773], [-0.013, 5.368, 9.656], [-3.105, -0.012, 9.656], [-6.197, -0.011, 9.657], [-7.782, 2.678, 9.663], [-9.299, -0.011, 9.664], [-1.544, 2.675, 9.683], [-4.666, 2.674, 9.683], [-1.56, 4.476, 10.276], [-4.65, -0.905, 10.276], [-9.337, 1.78, 10.275], [-7.744, -0.912, 10.275], [-6.232, 1.769, 10.285], [-10.848, -0.923, 10.287], [-3.104, 1.762, 10.296], [-1.75, 1.555, 12.84], [-4.406, 1.557, 12.845], [-9.928, -1.126, 12.827], [-7.097, 1.569, 12.832], [-7.2, -1.11, 12.84], [-9.83, 1.583, 12.84], [-4.453, 4.283, 12.856], [-1.711, 4.284, 12.856], [-5.781, 2.938, 14.495], [-8.529, 0.236, 14.489], [-0.376, 2.938, 14.483], [-8.498, 2.926, 14.494], [-3.08, 2.945, 14.507], [-5.806, 0.226, 14.516], [-0.356, 0.226, 14.513], [-3.082, 0.221, 14.539], [-7.155, 1.583, 16.069], [-9.879, -1.107, 16.063], [-4.439, 1.585, 16.078], [-1.714, 1.585, 16.072], [-7.162, -1.111, 16.077], [-9.871, 1.58, 16.068], [-4.443, 4.268, 16.095], [-1.711, 4.267, 16.088], [-5.798, 2.925, 17.692], [-8.52, 2.924, 17.673], [-0.353, 0.234, 17.681], [-3.069, 0.236, 17.669], [-5.807, 0.237, 17.68], [-8.53, 0.238, 17.672], [-0.358, 2.928, 17.694], [-3.067, 2.926, 17.685], [-4.43, 1.578, 19.278], [-7.167, 1.579, 19.284], [-9.87, 1.582, 19.31], [-1.719, 4.274, 19.308], [-4.428, 4.274, 19.281], [-7.165, -1.108, 19.279], [-9.869, -1.111, 19.299], [-1.721, 1.578, 19.297], [-5.796, 2.927, 20.864], [-8.498, 2.937, 20.912], [-0.363, 0.255, 20.916], [-3.097, 0.246, 20.915], [-5.796, 0.236, 20.871], [-8.494, 0.226, 20.916], [-0.36, 2.907, 20.909], [-3.095, 2.916, 20.908]]}}], "notes_on_the_results": {"notes": ["the search could add or remove atoms at the chemical potentials given, as if from a reservoir, and the interface energy includes what that gained; had the two crystals been their only source, with pure elements left over, the same cells would give 1.96 J/m², or less if those elements reacted in turn"]}, "run_times": ["structure search with the learned potential PET-MAD, 5 runs (112 to 224 atoms): 542 to 877 s each on 16 vCPUs (AMD EPYC, Intel Xeon).", "r²SCAN relaxation in our DFT code, 2 runs (197 to 224 atoms): 284 to 558 s each on 16 vCPUs (AMD EPYC).", "r²SCAN single point in our DFT code (224 atoms): 1,604 s on 16 vCPUs (AMD EPYC).", "r²SCAN single point in our DFT code (197 atoms): 264 s on 16 vCPUs (AMD EPYC)."]}